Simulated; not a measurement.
{"formula": "EuCoAs2", "space_group": "Cmcm", "property": "Mössbauer parameters", "of": {"nucleus": "151Eu"}, "method": {"name": "r²SCAN", "program": "dft", "known_error": "In our tests its isomer shifts missed 26 measured ones by 1.3 mm/s on average, of a range of 14."}, "notes": ["The parameters are for atoms at rest. Velocities are for the γ ray of 21.54 keV. The coupling is eQVzz, for the ground level's tabulated quadrupole moment Q of +903 mb (Stone, IAEA, INDC(NDS)-0833, 2021).", "The isomer shift is against EuF₃, from the density at the nucleus by a straight line that is fitted to the measured shifts of 26 sites. It spreads the shifts of Eu(II) about half as widely again as they are measured. For Eu(III) it has held only in oxides and a fluoride. Beside Cl and Br, r²SCAN left that ion partly divalent, and its shift 4 mm/s too low. We haven't compared this nucleus's calculated couplings with measured ones.", "Spin–orbit coupling is left out, which can move the gradients at and beside Eu. In our tests it moved some heavy elements' by next to nothing, and Bi's in Bi₂Se₃ by over half.", "The gradients are those of the magnetic state, whose order, uneven filling of the orbitals or slight distortion can give a site a gradient or an asymmetry that the structure's symmetry forbids.", "In a metal, Eu that is really trivalent or of intermediate valence can come out too nearly divalent, with a shift that is several mm/s too low.", "The remaining notes are on the crystal's structure and ground state.", "r²SCAN puts Eu's filled 4f levels too high, which narrows the gap of a compound of divalent Eu or closes it, and its volume can be 5% too small. r²SCAN puts the magnetic metals Cr, Fe and Co too low in energy beside many of their compounds, so one that has been made can seem unstable, most of all where that element is among its competing phases.", "r²SCAN can give a metal moments that are too large, or that the real one lacks, and can choose the wrong order."], "caution": "The crystal's structure or ground state is in some doubt; see the notes after the results.", "values": {"sites": {"Eu": {"isomer_shift_mm_per_s": -9.6, "quadrupole_coupling_mm_per_s": -3.38, "Vzz_1e21_V_per_m2": -2.69, "asymmetry": 0.25, "Vzz_axis": "at 42° to its shortest bond (to As)"}}}, "structure": {"cell": {"a": 4.268, "b": 16.061, "c": 4.399}, "sites": [["Eu", "4c", 0, 0.1062, 0.25], ["Co", "4c", 0, 0.3122, 0.25], ["As", "4c", 0, 0.4537, 0.25], ["As", "4c", 0, 0.7477, 0.25]], "relaxed_in": "r²SCAN", "starting_structure": "a calculated one from the Alexandria database"}, "ground_state": {"method": "r²SCAN", "program": "dft", "energy_above_hull_meV_per_atom": 22, "magnetic_order": "antiferromagnetic"}, "notes_on_the_results": {"notes": ["No hyperfine field is given, since in our tests at Eu and Gd its contact part was 3 to 8 times the whole measured field.", "The remaining notes are on the crystal's structure and ground state.", "In its magnetic order, a distortion shifts atoms by up to 0.02 Å, which is averaged out in the structure that is given."]}, "run_times": {"this_property": ["r²SCAN single point with electric field gradients, 2 runs (16 atoms, spin-polarised): 1.9 min (288 k-points) and 3.6 min (660 k-points) on 16 vCPUs (Intel Xeon)."]}}